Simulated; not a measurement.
{"series": "a proton's hop in amorphous InGaZnO₄, towards the channel's middle, in a stack of amorphous HfO₂ on amorphous InGaZnO₄, by its depth at interface 1, amorphous InGaZnO₄ under amorphous HfO₂", "what_changes": "its depth, and with it the local bonds and strain, which differ from site to site", "about": "These values are gathered from the members' own records, and the series may have further members that aren't given here. A pair of members is compared in the methods that have both. The methods disagree on it if two put it in opposite orders, each by more than any stated margin, and it's otherwise too close to tell if one is within that margin. Signs are counted likewise. A percentage is null where the mean size is within the margin. Agreement between methods doesn't show that they're right.", "quantities": [{"quantity": "the barrier from the start, in eV", "methods_and_checks": ["Plane-wave PAW DFT, with waves that fade out about a cutoff of 510 eV and end at 561, the one k-point (¼, ¼, ¼) and 0.01 eV of Gaussian smearing. A learned potential proposed each route, and r²SCAN and HSE06 each relaxed its ends and its elastic band, unless a member's note says otherwise. The other hybrids are single points on HSE06's path, and the other functionals on r²SCAN's. Each member has its own lowest route, so the partner atoms can differ, as well as what the series changes. A route has a start and an end. Each is this route's own local minimum, with the reactants or the products side by side, and their lowest form can lie well under it. Against 10 measured activation energies of H₂'s reaction with dangling bonds and of the H's loss, with zero-point terms, HSE06 was 0.35 eV off on average (16% of their size). That missed our marks, but beat predicting no change between like cases. The others' mean misses were: HISS 0.36 eV (17%), r²SCAN 0.39 eV (18%). At the Si and Ge of a channel, its barriers counted from H₂ in the gas were on average 0.33 eV too low (21%), and its energies to free an H atom 0.48 eV too high (18%). Some of the measured barriers count from H₂ dissolved in the oxide, which could move that first error by 0.1 eV (6%) either way. Those are all in Si, SiGe, SiC or SiO₂, and no other material's, passivant's or step's energy was checked."], "members": [{"member": "at a depth of 0.7 Å (O63, which was bonded to one Hf, one In and one Zn)", "HSE06": 0.71, "HISS": 0.79, "r²SCAN": 0.65}, {"member": "at a depth of 1.4 Å (O82, which was bonded to two Zn and one Ga)", "note": "In r²SCAN another route's end, with the products placed otherwise, lies 0.18 eV under this one's, so the barrier from there is that much higher.", "HSE06": 0.46, "HISS": 0.51, "r²SCAN": 0.44}, {"member": "at a depth of 2.7 Å (O104, which was bonded to one Ga, one In and one Zn)", "note": "In HSE06 and r²SCAN an atom over 5 Å away moves by over 0.4 Å between the ends, so the energies may include a change in the stack itself.", "HSE06": 0.77, "HISS": 0.71, "r²SCAN": 0.79}, {"member": "at a depth of 4.0 Å (O250, which was bonded to three Ga)", "note": "The two functionals' paths differ, so only the values on HSE06's are given here. In HSE06 the program warned that an end may lie above its minimum, which would make the barrier from it too low. In HSE06 and r²SCAN an atom over 5 Å away moves by over 0.4 Å between the ends, so the energies may include a change in the stack itself. In HSE06 the path dips at least 0.16 eV under its start on that side of the top, so the barrier from that dip is higher. In r²SCAN the start lies under 0.03 eV below the top, and so is hardly a minimum. In r²SCAN another route's start, with the reactants placed otherwise, lies 0.18 eV under this one's, so the barrier from there is that much higher. The two paths differ in whether In33–O251, Zn51–O104, Zn60–O213, O136–Hf146, Hf170–O232, Ga3–O249, In21–O227, In26–O251, In29–O121, Zn51–O95 and O136–Hf171 change, so some of the functionals' spread may come from that. HSE06's start relaxed to another structure than r²SCAN's, with an atom over 0.7 Å away, so their reaction energies and the barriers from there can't be compared. An H lies between its bonds at only one of HSE06's and r²SCAN's tops. So r²SCAN's zero-point terms may not suit the hybrids' barriers, and neither the hybrids' rates nor an isotope ratio is given.", "HSE06": 0.1, "HISS": 0.2}, {"member": "at a depth of 6.4 Å (O66, which was bonded to two In, one Ga and one Zn)", "note": "In r²SCAN the start lies under 0.03 eV below the top, and so is hardly a minimum.", "HSE06": 0.03, "HISS": 0.05, "r²SCAN": 0.02}], "agreement": {"margin": 0.05, "all methods": {"on_each_member's_sign": {"agree": 4, "disagree": 0, "too_close_to_tell": 1}, "on_each_pair's_order": {"agree": 9, "disagree": 1}}, "HISS against HSE06": {"on_each_member's_sign": {"agree": 4, "disagree": 0, "too_close_to_tell": 1}, "on_each_pair's_order": {"agree": 9, "disagree": 1}, "mean_difference": 0.038, "mean_absolute_difference_as_percent_of_the_mean_size": 15.0, "mean_absolute_difference_in_changes_between_members_as_percent_of_their_mean_size": 18.2}, "r²SCAN against HSE06": {"on_each_member's_sign": {"agree": 3, "disagree": 0, "too_close_to_tell": 1}, "on_each_pair's_order": {"agree": 6, "disagree": 0}, "mean_difference": -0.0175, "mean_absolute_difference_as_percent_of_the_mean_size": 5.6, "mean_absolute_difference_in_changes_between_members_as_percent_of_their_mean_size": 10.1}}}, {"quantity": "the reverse barrier, in eV", "methods_and_checks": ["Plane-wave PAW DFT, with waves that fade out about a cutoff of 510 eV and end at 561, the one k-point (¼, ¼, ¼) and 0.01 eV of Gaussian smearing. A learned potential proposed each route, and r²SCAN and HSE06 each relaxed its ends and its elastic band, unless a member's note says otherwise. The other hybrids are single points on HSE06's path, and the other functionals on r²SCAN's. Each member has its own lowest route, so the partner atoms can differ, as well as what the series changes. A route has a start and an end. Each is this route's own local minimum, with the reactants or the products side by side, and their lowest form can lie well under it. Against 10 measured activation energies of H₂'s reaction with dangling bonds and of the H's loss, with zero-point terms, HSE06 was 0.35 eV off on average (16% of their size). That missed our marks, but beat predicting no change between like cases. The others' mean misses were: HISS 0.36 eV (17%), r²SCAN 0.39 eV (18%). At the Si and Ge of a channel, its barriers counted from H₂ in the gas were on average 0.33 eV too low (21%), and its energies to free an H atom 0.48 eV too high (18%). Some of the measured barriers count from H₂ dissolved in the oxide, which could move that first error by 0.1 eV (6%) either way. Those are all in Si, SiGe, SiC or SiO₂, and no other material's, passivant's or step's energy was checked."], "members": [{"member": "at a depth of 0.7 Å (O63, which was bonded to one Hf, one In and one Zn)", "HSE06": 0.73, "HISS": 0.77, "r²SCAN": 0.71}, {"member": "at a depth of 1.4 Å (O82, which was bonded to two Zn and one Ga)", "note": "In r²SCAN another route's end, with the products placed otherwise, lies 0.18 eV under this one's, so the barrier from there is that much higher.", "HSE06": 0.23, "HISS": 0.26, "r²SCAN": 0.22}, {"member": "at a depth of 2.7 Å (O104, which was bonded to one Ga, one In and one Zn)", "note": "In HSE06 and r²SCAN an atom over 5 Å away moves by over 0.4 Å between the ends, so the energies may include a change in the stack itself.", "HSE06": 0.36, "HISS": 0.38, "r²SCAN": 0.34}, {"member": "at a depth of 4.0 Å (O250, which was bonded to three Ga)", "note": "In HSE06 the program warned that an end may lie above its minimum, which would make the barrier from it too low. In HSE06 and r²SCAN an atom over 5 Å away moves by over 0.4 Å between the ends, so the energies may include a change in the stack itself. In HSE06 the path dips at least 0.16 eV under its start on that side of the top, so the barrier from that dip is higher. In r²SCAN the start lies under 0.03 eV below the top, and so is hardly a minimum. In r²SCAN another route's start, with the reactants placed otherwise, lies 0.18 eV under this one's, so the barrier from there is that much higher. The two paths differ in whether In33–O251, Zn51–O104, Zn60–O213, O136–Hf146, Hf170–O232, Ga3–O249, In21–O227, In26–O251, In29–O121, Zn51–O95 and O136–Hf171 change, so some of the functionals' spread may come from that. HSE06's start relaxed to another structure than r²SCAN's, with an atom over 0.7 Å away, so their reaction energies and the barriers from there can't be compared. An H lies between its bonds at only one of HSE06's and r²SCAN's tops. So r²SCAN's zero-point terms may not suit the hybrids' barriers, and neither the hybrids' rates nor an isotope ratio is given.", "HSE06": 0.42, "HISS": 0.34, "r²SCAN": 0.7}, {"member": "at a depth of 6.4 Å (O66, which was bonded to two In, one Ga and one Zn)", "note": "In r²SCAN the start lies under 0.03 eV below the top, and so is hardly a minimum.", "HSE06": 0.35, "HISS": 0.42, "r²SCAN": 0.35}], "agreement": {"margin": 0.05, "all methods": {"on_each_member's_sign": {"agree": 5, "disagree": 0}, "on_each_pair's_order": {"agree": 6, "disagree": 1, "too_close_to_tell": 3}}, "HISS against HSE06": {"on_each_member's_sign": {"agree": 5, "disagree": 0}, "on_each_pair's_order": {"agree": 7, "disagree": 1, "too_close_to_tell": 2}, "mean_difference": 0.016, "mean_absolute_difference_as_percent_of_the_mean_size": 11.5, "mean_absolute_difference_in_changes_between_members_as_percent_of_their_mean_size": 29.9}, "r²SCAN against HSE06": {"on_each_member's_sign": {"agree": 5, "disagree": 0}, "on_each_pair's_order": {"agree": 8, "disagree": 0, "too_close_to_tell": 2}, "mean_difference": 0.046, "mean_absolute_difference_as_percent_of_the_mean_size": 15.8, "mean_absolute_difference_in_changes_between_members_as_percent_of_their_mean_size": 57.9}}}, {"quantity": "the reaction energy, in eV", "methods_and_checks": ["Plane-wave PAW DFT, with waves that fade out about a cutoff of 510 eV and end at 561, the one k-point (¼, ¼, ¼) and 0.01 eV of Gaussian smearing. A learned potential proposed each route, and r²SCAN and HSE06 each relaxed its ends and its elastic band, unless a member's note says otherwise. The other hybrids are single points on HSE06's path, and the other functionals on r²SCAN's. Each member has its own lowest route, so the partner atoms can differ, as well as what the series changes. A route has a start and an end. Each is this route's own local minimum, with the reactants or the products side by side, and their lowest form can lie well under it. Against 10 measured activation energies of H₂'s reaction with dangling bonds and of the H's loss, with zero-point terms, HSE06 was 0.35 eV off on average (16% of their size). That missed our marks, but beat predicting no change between like cases. The others' mean misses were: HISS 0.36 eV (17%), r²SCAN 0.39 eV (18%). At the Si and Ge of a channel, its barriers counted from H₂ in the gas were on average 0.33 eV too low (21%), and its energies to free an H atom 0.48 eV too high (18%). Some of the measured barriers count from H₂ dissolved in the oxide, which could move that first error by 0.1 eV (6%) either way. Those are all in Si, SiGe, SiC or SiO₂, and no other material's, passivant's or step's energy was checked."], "members": [{"member": "at a depth of 0.7 Å (O63, which was bonded to one Hf, one In and one Zn)", "HSE06": -0.02, "HISS": 0.02, "r²SCAN": -0.05}, {"member": "at a depth of 1.4 Å (O82, which was bonded to two Zn and one Ga)", "note": "In r²SCAN another route's end, with the products placed otherwise, lies 0.18 eV under this one's, so the barrier from there is that much higher.", "HSE06": 0.24, "HISS": 0.25, "r²SCAN": 0.22}, {"member": "at a depth of 2.7 Å (O104, which was bonded to one Ga, one In and one Zn)", "note": "In HSE06 and r²SCAN an atom over 5 Å away moves by over 0.4 Å between the ends, so the energies may include a change in the stack itself.", "HSE06": 0.41, "HISS": 0.33, "r²SCAN": 0.44}, {"member": "at a depth of 4.0 Å (O250, which was bonded to three Ga)", "note": "The two functionals' paths differ, so only the values on HSE06's are given here. In HSE06 the program warned that an end may lie above its minimum, which would make the barrier from it too low. In HSE06 and r²SCAN an atom over 5 Å away moves by over 0.4 Å between the ends, so the energies may include a change in the stack itself. In HSE06 the path dips at least 0.16 eV under its start on that side of the top, so the barrier from that dip is higher. In r²SCAN the start lies under 0.03 eV below the top, and so is hardly a minimum. In r²SCAN another route's start, with the reactants placed otherwise, lies 0.18 eV under this one's, so the barrier from there is that much higher. The two paths differ in whether In33–O251, Zn51–O104, Zn60–O213, O136–Hf146, Hf170–O232, Ga3–O249, In21–O227, In26–O251, In29–O121, Zn51–O95 and O136–Hf171 change, so some of the functionals' spread may come from that. HSE06's start relaxed to another structure than r²SCAN's, with an atom over 0.7 Å away, so their reaction energies and the barriers from there can't be compared. An H lies between its bonds at only one of HSE06's and r²SCAN's tops. So r²SCAN's zero-point terms may not suit the hybrids' barriers, and neither the hybrids' rates nor an isotope ratio is given.", "HSE06": -0.31, "HISS": -0.14}, {"member": "at a depth of 6.4 Å (O66, which was bonded to two In, one Ga and one Zn)", "note": "In r²SCAN the start lies under 0.03 eV below the top, and so is hardly a minimum.", "HSE06": -0.32, "HISS": -0.36, "r²SCAN": -0.32}], "agreement": {"margin": 0.05, "all methods": {"on_each_member's_sign": {"agree": 4, "disagree": 0, "too_close_to_tell": 1}, "on_each_pair's_order": {"agree": 9, "disagree": 0, "too_close_to_tell": 1}}, "HISS against HSE06": {"on_each_member's_sign": {"agree": 4, "disagree": 0, "too_close_to_tell": 1}, "on_each_pair's_order": {"agree": 9, "disagree": 0, "too_close_to_tell": 1}, "mean_difference": 0.02, "mean_absolute_difference_as_percent_of_the_mean_size": 26.2, "mean_absolute_difference_in_changes_between_members_as_percent_of_their_mean_size": 28.9}, "r²SCAN against HSE06": {"on_each_member's_sign": {"agree": 3, "disagree": 0, "too_close_to_tell": 1}, "on_each_pair's_order": {"agree": 6, "disagree": 0}, "mean_difference": -0.005, "mean_absolute_difference_as_percent_of_the_mean_size": 8.1, "mean_absolute_difference_in_changes_between_members_as_percent_of_their_mean_size": 8.2}}}]}